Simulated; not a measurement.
{"formula": "Sc5Ga2Bi2", "space_group": "Cmce", "property": "orbital make-up of the electronic states", "method": {"name": "r²SCAN, with Löwdin's projections of the states", "program": "our DFT code", "known_error": "In our tests on 61 crystals, our DFT code and VASP agreed within 0.05 eV on a centre and 1 point on a share nine times in ten, but another choice of orbitals often changes a share by 10 to 60% of itself, and typically moves a centre by 0.1 eV, or by 0.3 for an early metal's d and 0.7 for a metal's p."}, "notes": ["Our DFT code projects the states on free atoms' orbitals, made orthogonal by Löwdin's method, and our own script averages over energy, so counts and shares are approximate.", "A shell's centre is the mean energy of the middle 80% of its filled states, over all its element's atoms, and its marks are the means around their 10% and 90% points. Its count includes its share of the bonds, so a formally empty shell has one too.", "Energies are from the Fermi level, and states are counted down to −17 eV. A shell may have gaps between its marks, so its centre is a mean and needn't be a level. Weight in a distant band can pull a mark far out, and the centre too.", "Densities of states are of both spins, and are converged to about 5%, except beside narrow peaks and in dips. Those at the Fermi level are averaged over about 0.1 eV, so beside a steep edge they take in its tail.", "The rest of the states lies in shells that aren't named, such as most elements' outer s, or in no orbital, as between the atoms. Most metals' empty p shells aren't projected on, so their neighbours' counts and shares take in part of that weight.", "The d shell of Sc is wide enough to take in part of the neighbours' states, so its weight in the filled states and at the Fermi level can be too high.", "These states are calculated without spin–orbit coupling, which would split Bi 6p."], "caution": "The crystal's structure or ground state is in some doubt; see the notes after the results.", "structure": {"cell": {"a": 14.638, "b": 7.515, "c": 7.524}, "sites": [["Sc", "4a", 0, 0, 0], ["Sc", "16g", 0.1236, 0.1671, 0.3324], ["Ga", "8f", 0, 0.1288, 0.6271], ["Bi", "8d", 0.2073, 0, 0]], "relaxed_in": "r²SCAN", "starting_structure": "a calculated one from the Alexandria database"}, "values": {"filled_shells": {"Sc 3d": {"electrons_per_atom": 1.8, "centre_eV": -1.78, "lower_mark_eV": -5.3, "upper_mark_eV": -0.5}, "Ga 4s": {"electrons_per_atom": 1.2, "centre_eV": -6.57, "lower_mark_eV": -7.9, "upper_mark_eV": -4.0}, "Ga 4p": {"electrons_per_atom": 2.8, "centre_eV": -2.03, "lower_mark_eV": -5.0, "upper_mark_eV": -0.8}, "Bi 6s": {"electrons_per_atom": 1.7, "centre_eV": -11.33, "lower_mark_eV": -11.9, "upper_mark_eV": -9.4}, "Bi 6p": {"electrons_per_atom": 4.0, "centre_eV": -2.84, "lower_mark_eV": -4.3, "upper_mark_eV": -1.2}}, "states_at_the_fermi_level_per_eV_per_atom": 0.35, "mean_states_per_eV_per_atom_in_ranges_from_the_fermi_level": {"−1.5 to 0 eV": 0.62, "−0.3 to 0 eV": 0.19, "0 to 0.3 eV": 0.87, "0 to 1.5 eV": 0.89}, "shares_at_the_fermi_level_percent": {"Sc 3d": 87, "Ga 4p": 6, "Bi 6p": 1, "the rest": 6}, "states_at_the_fermi_level_per_eV_per_atom_of_its_element": {"Sc 3d": 0.55, "Ga 4s": 0.007, "Ga 4p": 0.09, "Bi 6s": 0.003, "Bi 6p": 0.022}}, "ground_state": {"method": "r²SCAN", "program": "our DFT code", "energy_above_hull_meV_per_atom": 0, "magnetic_order": "ferromagnetic", "kind_of_order_is_decided_in_this_method": false}, "notes_on_the_results": {"notes": ["Within 1.5 eV of the Fermi level the density of states, per eV and atom and averaged over about 0.1 eV, is highest (1.10) at +0.40 eV. Within 1.5 eV of the Fermi level it is lowest (0.17) at −0.15 eV.", "The remaining notes are on the crystal's structure and ground state.", "The magnetic order is undecided, since the lowest states are too close to rank with confidence. DFT often gives a metal weak moments that the real one lacks, so this one's may not be real."]}, "run_times": {"this_property": ["Our DFT code, r²SCAN single point with density of states (18 atoms, 180 k-points, 900-point k-mesh for the density of states, spin-polarised): 2.3 min on 16 vCPUs (AMD EPYC)."]}}